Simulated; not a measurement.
{"formula": "EuF3", "space_group": "Pnma", "property": "relaxed structure and ground state", "method": {"name": "RPBE", "program": "dft", "in_general": "The crystal is relaxed with density functional theory in a plane-wave PAW code, using RPBE, a GGA functional, with spin. DFT starts from a learned potential's guess (PET-MAD or PET-OMat) where that lies near the starting structure, and from the starting structure too where the guess goes far. A few collinear magnetic orders are tried wherever a moment survives, and the relaxation keeps the starting symmetry unless such an order lowers it. All this is at 0 K, for perfectly ordered crystals, without zero-point energy, spin–orbit coupling, a Hubbard U or long-range dispersion forces.", "caveats": ["The ground state's runs didn't search the filling of the open d or f shell, so a state of lower energy, perhaps with a gap, may have been missed."]}, "notes": ["Eu's 4f electrons are in the valence. Functionals often place such levels poorly, and we haven't tested RPBE on them."], "caution": "Some of these results are doubtful; see the notes after them.", "structure": {"cell": {"a": 6.424, "b": 7.174, "c": 5.175}, "sites": [["Eu", "4c", 0.1379, 0.25, 0.0307], ["F", "4c", 0.4533, 0.25, 0.8462], ["F", "8d", 0.1541, 0.5657, 0.837]], "relaxed_in": "RPBE", "starting_structure": "a measured one from the Crystallography Open Database", "before_relaxation": {"space_group": "Pnma", "cell": {"a": 6.616, "b": 7.013, "c": 4.392}, "sites": [["Eu", "4c", 0.135, 0.25, 0.063], ["F", "4c", 0.478, 0.25, 0.924], ["F", "8d", 0.171, 0.565, 0.893]]}}, "values": {"volume_Å3_per_atom": 14.91, "density_g_per_cm3": 5.82, "formation_energy_eV_per_atom": -3.455, "band_gap_eV": 0.0, "magnetic_order": "ferromagnetic", "net_spin_moment_μB_per_formula_unit": 6.0, "largest_atomic_spin_moment_μB": 5.89}, "measured": ["Measured at an unlisted temperature: a = 6.616 Å, b = 7.013 Å and c = 4.392 Å (Journal of Alloys and Compounds 347, 1, 2002; COD 1532444). The relaxed volume is 17.0% larger. In the measured cell, the relaxed fractional coordinates put the farthest atom 0.38 Å from its measured place."], "notes_on_the_results": {"notes": ["Relaxed EuF₃: space group Pnma, 16 atoms in the primitive cell, 14.91 Å³ per atom, 5.82 g/cm³", "Neighbours: Eu has 8 F at 2.24 to 2.48 Å. F1 has 2 Eu at 2.24 and 2.28 Å (147° apart). F2 has 3 Eu (1 at 2.39, 1 at 2.46 and 1 at 2.48 Å). The shortest Eu–Eu distance is 3.93 Å.", "Formation energy: −3.455 eV per atom, from hcp Eu (space group P6_3/mmc, ferromagnetic in RPBE; RPBE puts this form 24 meV per atom lower than bcc Eu) and F₂ molecules.", "A moment of about 6 μB marks Eu as trivalent, or nearly so. The real trivalent ion has no moment in its ground state, since its orbital moment, which is left out here, cancels its spin. Functionals also tend to put its one empty majority-spin 4f level too low, which can make a gap far too narrow.", "Magnetism: ferromagnetic, with a net moment of 6.00 μB per formula unit (μ₀M = 1.173 T). The pairs that F bridges at over 140° are Eu–F–Eu at 4.33 Å (147°) and 4.65 Å (141°). The moments within atomic spheres, whose radii are about 0.4 of each atom's shortest bond and so grow with it, are Eu 5.89, F1 −0.04 μB.", "This is the lowest state found from 20 collinear starts. On the structure to which parallel spins first relaxed, rougher runs with fewer k-points give the states these energies in meV per Eu, by the share of Eu–Eu pairs that are opposed: none at 3.93 Å, half at 4.02 Å, none at 4.33 Å, half at 4.65 Å and none at 5.16 Å, −2.9; parallel, 0; all at 3.93 Å, half at 4.02 Å, none at 4.33 Å, half at 4.65 Å and all at 5.16 Å, +3.0; half at 3.93 Å, half at 4.02 Å, half at 4.33 Å, half at 4.65 Å and all at 5.16 Å, +3.8; all at 3.93 Å, none at 4.02 Å, all at 4.33 Å, all at 4.65 Å and none at 5.16 Å, +17.7. With each relaxed and with the full k-points, the best other state lies 4.3 meV per Eu higher. The list leaves out further states, from +4.0 up.", "Parallel spins gain 8.6 meV per Eu by a distortion that changes the crystal's symmetry, to which an opposed order led, and the comparison allows for that. Much of that gain may come from another filling of the f orbitals, and not from the atoms' moves.", "That distortion strains the crystal by up to 0.4% and shifts atoms by up to 0.01 Å, which is averaged out in the structure above. Before that averaging, Eu has 8 F at 2.24 to 2.49 Å.", "Band gap (RPBE): none, or under 0.05 eV, as the valence and conduction bands touch or nearly do. The density of states at the Fermi level, averaged over about 0.1 eV, is 1.71 per eV per atom. Its spin polarisation is 100%, in favour of the majority spin. It is a half-metal: the minority spin has a gap of 4.57 eV, with the Fermi level 0.99 eV above the gap's lower edge."], "on_the_method": {"caveats": ["A moment of about 6 μB marks Eu as trivalent, or nearly so. The real trivalent ion has no moment in its ground state, since its orbital moment, which is left out here, cancels its spin. Functionals also tend to put its one empty majority-spin 4f level too low, which can make a gap far too narrow."]}}, "run_times": {"this_calculation": ["RPBE single point, 11 runs (16 atoms, spin-polarised): from 9 s (90 k-points, light settings) to 24 s (72 k-points, light settings) on 4 vCPUs, summing to 2.9 min.", "RPBE single point, 17 runs (spin-polarised): from 6 s (32 atoms, 36 k-points, light settings) to 46 s (64 atoms, 18 k-points, light settings) on 16 vCPUs, summing to 6.0 min.", "RPBE relaxation, 5 runs (spin-polarised): from 7 s (16 atoms, 160 k-points, 2 steps) to 5.0 min (32 atoms, 192 k-points, 5 steps) on 16 vCPUs, summing to 10 min.", "RPBE single point, 3 runs (16 atoms, spin-polarised, light settings): from 53 s (90 k-points) to 2.4 min (72 k-points) on 4 vCPUs (AMD EPYC), summing to 4.3 min.", "RPBE single point, 2 runs (32 atoms, 36 k-points, spin-polarised, light settings): 15 to 54 s each on 16 vCPUs (AMD EPYC).", "RPBE single point with band energies, 2 runs (16 atoms, 392 k-points, spin-polarised): 45 s (bands at 39 k-points) and 95 s (bands at 282 k-points) on 16 vCPUs (AMD EPYC).", "Together these used 5.8 vCPU-hours."]}}